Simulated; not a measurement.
{"formula": "Rb3Nb2Br9", "space_group": "P6_3/mmc", "property": "band gap", "method": {"name": "HSE06, without phonons or spin–orbit coupling", "program": "dft", "known_error": "In our one test on a magnet of a 4d or 5d metal HSE06's gap was about 2 eV wider than the measured one, and in 44 magnetic insulators of 3d metals it missed by 0.7 eV on average."}, "notes": ["Whether the gap is direct is judged in the zone of the magnetic cell, which is twice as large as the crystal's primitive cell and folds its bands.", "An atomic sphere holds only a third to three quarters of a 4d or 5d ion's spin.", "The remaining notes are on the crystal's structure and ground state.", "r²SCAN+rVV10 can choose the wrong magnetic order, or give one to a crystal that really has none."], "structure": {"cell": {"a": 7.578, "c": 17.659}, "sites": [["Rb", "2b", 0, 0, 0.25], ["Rb", "4f", "1/3", "2/3", 0.0706], ["Nb", "4f", "1/3", "2/3", 0.6741], ["Br", "6h", 0.4903, 0.9806, 0.25], ["Br", "12k", 0.17, 0.34, 0.5908]], "relaxed_in": "r²SCAN+rVV10", "starting_structure": "a measured one from the Crystallography Open Database"}, "values": {"band_gap_eV": 1.16, "gap_type": "indirect, but nearly direct", "least_direct_gap_eV": 1.19, "sizes_of_the_largest_moments_within_atomic_spheres_μB": {"Nb": 0.6}}, "ground_state": {"method": "r²SCAN+rVV10", "program": "dft", "energy_above_hull_meV_per_atom": 0, "band_gap_eV": 0.7, "magnetic_order": "antiferromagnetic"}, "run_times": {"this_property": ["HSE06 single point with band energies (56 atoms, 4 k-points, bands at 2 k-points, spin-polarised): 2.4 min on 32 vCPUs (Intel Xeon).", "PBEsol+U single point (56 atoms, 2 k-points, spin-polarised): 79 s on 4 vCPUs (AMD EPYC).", "HSE06 single point (56 atoms, 4 k-points, spin-polarised): 12 min on 32 vCPUs (AMD EPYC).", "Together these used 7.7 vCPU-hours."]}}